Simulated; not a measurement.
{"formula": "Ba2NbS4", "space_group": "I4/mmm", "property": "orbital make-up of the electronic states", "method": {"name": "r²SCAN+rVV10, with Löwdin's projections of the states", "program": "our DFT code", "known_error": "In our tests on 61 crystals, our DFT code and VASP agreed within 0.05 eV on a centre and 1 point on a share nine times in ten, but another choice of orbitals often changes a share by 10 to 60% of itself, and typically moves a centre by 0.1 eV, or by 0.3 for an early metal's d and 0.7 for a metal's p."}, "notes": ["Our DFT code projects the states on free atoms' orbitals, made orthogonal by Löwdin's method, and our own script averages over energy, so counts and shares are approximate.", "A shell's centre is the mean energy of the middle 80% of its filled states, over all its element's atoms, and its marks are the means around their 10% and 90% points. Its count includes its share of the bonds, so a formally empty shell has one too.", "Energies are from the Fermi level, and states are counted down to −17 eV. A shell may have gaps between its marks, so its centre is a mean and needn't be a level. Weight in a distant band can pull a mark far out, and the centre too.", "Densities of states are of both spins, and are converged to about 5%, except beside narrow peaks and in dips. Those at the Fermi level are averaged over about 0.1 eV, so beside a steep edge they take in its tail.", "The rest of the states lies in shells that aren't named, such as most elements' outer s, or in no orbital, as between the atoms. Most metals' empty p shells aren't projected on, so their neighbours' counts and shares take in part of that weight.", "The empty d shell of Ba is projected on for the shares, and not for the counts.", "The d shell of Ba is wide enough to take in part of the neighbours' states, so its weight at the Fermi level can be too high.", "These states are calculated without spin–orbit coupling, which would split Ba 5p.", "The remaining notes are on the crystal's structure and ground state.", "r²SCAN+rVV10 can give a metal moments that are too large, or that the real one lacks, and can choose the wrong order."], "structure": {"cell": {"a": 4.793, "c": 15.812}, "sites": [["Ba", "4e", 0, 0, 0.357], ["Nb", "2a", 0, 0, 0], ["S", "4c", 0, 0.5, 0], ["S", "4e", 0, 0, 0.1621]], "relaxed_in": "r²SCAN+rVV10", "starting_structure": "a calculated one from the Alexandria database"}, "values": {"filled_shells": {"Ba 5p": {"electrons_per_atom": 6.0, "centre_eV": -13.27, "lower_mark_eV": -14.0, "upper_mark_eV": -12.3}, "Nb 4d": {"electrons_per_atom": 4.0, "centre_eV": null, "lower_mark_eV": null, "upper_mark_eV": -0.5}, "S 3p": {"electrons_per_atom": 5.0, "centre_eV": -3.19, "lower_mark_eV": -5.3, "upper_mark_eV": -1.7}}, "states_at_the_fermi_level_per_eV_per_atom": 0.29, "mean_states_per_eV_per_atom_in_ranges_from_the_fermi_level": {"−1.5 to 0 eV": 0.13, "−0.3 to 0 eV": 0.35, "0 to 0.3 eV": 0.23, "0 to 1.5 eV": 0.42}, "shares_at_the_fermi_level_percent": {"Nb 4d": 64, "S 3p": 24, "Ba 5d": 7, "the rest": 4}, "states_at_the_fermi_level_per_eV_per_atom_of_its_element": {"Ba 5d": 0.075, "Nb 4d": 1.29, "S 3p": 0.12}}, "ground_state": {"method": "r²SCAN+rVV10", "program": "our DFT code", "energy_above_hull_meV_per_atom": 15, "magnetic_order": "antiferromagnetic"}, "notes_on_the_results": {"notes": ["Part of Nb 4d lies far down, among the s bands, which pull its lower mark down to −10.4 eV, and can pull its centre too, which comes out at −4.21 eV, so neither is given as a value.", "Within 1.5 eV of the Fermi level the density of states, per eV and atom and averaged over about 0.1 eV, is highest (0.82) at the lower end of that range. Within 1.5 eV of the Fermi level it is lowest (0.018) at −1.20 eV."]}, "run_times": {"this_property": ["Our DFT code, r²SCAN+rVV10 single point with density of states, 2 runs (14 atoms, 192 k-points, 980-point k-mesh for the density of states, spin-polarised): 57 to 58 s each on 16 vCPUs (AMD EPYC).", "Of these, the runs added for the analysis of the shells (methods run: r²SCAN+rVV10) used 15 vCPU-minutes.", "Of these, the runs added for the analysis of the Fermi level (methods run: r²SCAN+rVV10) used 15 vCPU-minutes.", "A calculation may also rest on runs that weren't added for it."]}}